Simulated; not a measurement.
{"formula": "In2Te3", "space_group": "C2/m", "property": "orbital make-up of the electronic states", "method": {"name": "r²SCAN+rVV10, with Löwdin's projections of the states", "program": "our DFT code", "known_error": "In our tests on 61 crystals, our DFT code and VASP agreed within 0.05 eV on a centre and 1 point on a share nine times in ten, but another choice of orbitals often changes a share by 10 to 60% of itself, and typically moves a centre by 0.1 eV, or by 0.3 for an early metal's d and 0.7 for a metal's p."}, "notes": ["Our DFT code projects the states on free atoms' orbitals, made orthogonal by Löwdin's method, and our own script averages over energy, so counts and shares are approximate.", "A shell's centre is the mean energy of the middle 80% of its filled states, over all its element's atoms, and its marks are the means around their 10% and 90% points. Its count includes its share of the bonds, so a formally empty shell has one too.", "Energies are from the valence-band top, and states are counted down to −17 eV. A shell may have gaps between its marks, so its centre is a mean and needn't be a level. Weight in a distant band can pull a mark far out, and the centre too.", "The shares of the highest filled and the lowest empty state are means over any states that are degenerate with them. Those within 0.3 eV can differ, since a flatter band nearby can outweigh that state.", "The rest of the states lies in shells that aren't named, such as most elements' outer s, or in no orbital, as between the atoms.", "These states are calculated without spin–orbit coupling, which would split In 5p and Te 5p.", "The remaining notes are on the crystal's structure and ground state.", "Without spin–orbit coupling, a narrow gap in r²SCAN+rVV10 of a compound of Sb, Te, Hg or Tl can be too wide as well as too narrow."], "caution": "The crystal's structure or ground state is in some doubt; see the notes after the results.", "values": {"filled_shells": {"In 5s": {"electrons_per_atom": 1.1, "centre_eV": -5.77, "lower_mark_eV": -10.8, "upper_mark_eV": -3.6}, "In 5p": {"electrons_per_atom": 1.7, "centre_eV": null, "lower_mark_eV": null, "upper_mark_eV": -1.3}, "Te 5s": {"electrons_per_atom": 1.8, "centre_eV": -10.68, "lower_mark_eV": -11.8, "upper_mark_eV": -6.5}, "Te 5p": {"electrons_per_atom": 4.3, "centre_eV": -2.22, "lower_mark_eV": -5.0, "upper_mark_eV": -0.5}}, "shares_within_0.3_eV_of_the_valence_band_top_percent": {"Te 5p": 95, "In 5p": 2, "Te 5s": 1, "the rest": 2}, "shares_within_0.3_eV_of_the_conduction_band_bottom_percent": {"Te 5p": 44, "In 5s": 37, "In 5p": 11, "Te 5s": 2, "the rest": 5}, "shares_of_the_highest_filled_state_percent": {"Te 5p": 96, "In 5p": 1, "Te 5s": 1, "the rest": 1}, "shares_of_the_lowest_empty_state_percent": {"In 5s": 42, "Te 5p": 38, "In 5p": 9, "Te 5s": 7, "the rest": 3}}, "structure": {"cell": {"a": 15.112, "b": 4.231, "c": 11.282, "beta": 98.32}, "sites": [["In", "4i", 0.1606, 0, 0.4167], ["In", "4i", 0.3292, 0, 0.9351], ["Te", "4i", 0.1372, 0, 0.8976], ["Te", "4i", 0.3464, 0, 0.3999], ["Te", "4i", 0.4236, 0, 0.745]], "relaxed_in": "r²SCAN+rVV10", "starting_structure": "a calculated one from the Open Quantum Materials Database"}, "ground_state": {"method": "r²SCAN+rVV10", "program": "our DFT code", "energy_above_hull_meV_per_atom": 49, "magnetic_order": "none"}, "notes_on_the_results": {"notes": ["Part of In 5p lies far down, among the s bands, which pull its lower mark down to −11.1 eV, and can pull its centre too, which comes out at −4.49 eV, so neither is given as a value.", "The remaining notes are on the crystal's structure and ground state.", "The crystal lies 49 meV per atom above another structure of this formula, one from our own calculations in space group Cc."]}, "run_times": {"this_property": ["Our DFT code, r²SCAN+rVV10 single point with density of states (10 atoms, 147 k-points, 980-point k-mesh for the density of states): 51 s on 16 vCPUs (AMD EPYC)."]}}